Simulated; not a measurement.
{"formula": "GaAl2N3", "space_group": "Cc", "property": "lattice thermal conductivity", "of": {"temperature_K": 600}, "method": {"name": "the phonons' Boltzmann equation with three-phonon, four-phonon and isotope scattering, and wave-like tunnelling between branches, on forces from r²SCAN", "program": "The DFT code, phono3py 4.13 and FourPhonon 1.3, with our own scripts for the force constants", "known_error": "In our test of r²SCAN near 300 K on 44 crystals that are bonded in three dimensions, it lay typically 13% above single crystals' measured values and 50% above polycrystals', and one in ten was off by a factor of 2."}, "notes": ["Ga and Al are ordered here on sites with like surroundings, over which a real sample may mix them at random. The conductivity is the ordered model's. Scattering by disorder is left out, so the disordered alloy's may be several times lower, above all where it mixes unlike masses.", "The conductivity is a mean over directions, for the perfect lattice as it is at 0 K, whether or not that survives to this temperature.", "The force constants were fitted to the forces in 142 randomly displaced supercells, with Born charges found by perturbation theory with r²SCAN.", "The strongest bonds set the cubic forces' share, which says little of a loosely held atom.", "The carriers' medians are weighted by the heat that each mode carries, and that of the free path needn't be the product of the other two. These medians follow whichever modes still carry the heat, so more scattering can raise them.", "Branches are counted from the lowest at each wavevector.", "The phonons' mesh has 810 wavevectors, and a listed mode's share of the heat is that of all its equivalent wavevectors together. The modes nearest Γ also stand for the longer waves that the mesh misses, so their shares, and those of the lowest frequencies, depend on the mesh.", "Tunnelling between branches is in the conductivity, and is left out of the shares of the heat and of the medians.", "The grains' walls are taken to scatter every phonon. The values by axis within one grain have the bulk crystal's tunnelling.", "This cell is nearly made up of copies of a smaller one, whose branches it folds together, so tunnelling's share isn't settled. In our test, on structures that a learned potential relaxed and with its forces, practically pure MgO, Si and AlN in cells of 16 to 64 atoms got 11 to 25% less conductivity than in their own cells, and up to 22% of it counted as tunnelling, against under 1%.", "An element's sites are numbered in the order in which the structure lists them.", "Wavevectors q are in the reciprocal axes of the conventional cell. After ≡ comes the shortest equivalent one.", "The remaining notes are on the crystal's structure and ground state.", "The gap in r²SCAN is typically 20 to 30% too narrow, by our tests."], "structure": {"cell": {"a": 5.403, "b": 9.359, "c": 5.404, "beta": 109.48}, "sites": [["Ga", "4a", 0, 0.0844, 0], ["Al", "4a", 0, 0.2512, 0.4998], ["Al", "4a", 0.4993, 0.0831, 0.4998], ["N", "4a", 0.3692, 0.4123, 0.118], ["N", "4a", 0.3716, 0.245, 0.6281], ["N", "4a", 0.3837, 0.083, 0.1286]], "relaxed_in": "r²SCAN", "starting_structure": "a calculated one from the Alexandria database"}, "values": {"conductivity_W_per_m_K": 38, "conductivity_by_axis_W_per_m_K": {"a": 41, "b": 33, "c": 41}, "principal_conductivities_W_per_m_K": [33, 40, 42], "isotopically_pure_conductivity_W_per_m_K": 39, "conductivity_in_100_nm_grains_W_per_m_K": 18, "conductivity_by_axis_within_one_100_nm_grain_W_per_m_K": {"a": 18, "b": 15, "c": 20}, "frequency_below_which_heat_is_carried_in_100_nm_grains_cm-1": {"50%": 146, "90%": 371}, "percent_of_heat_by_the_lowest_three_branches_in_100_nm_grains": 67, "lattice_thermal_diffusivity_mm2_per_s": 11, "isochoric_heat_capacity_MJ_per_m3_K": 3.38, "heat_carriers": {"median_free_path_nm": 140, "median_speed_km_per_s": 5.4, "median_lifetime_ps": 24, "percent_of_heat_capacity_that_carries_half_the_heat": 0.74}, "frequency_below_which_heat_is_carried_cm-1": {"50%": 107, "90%": 277}, "percent_of_heat_by_frequency_cm-1": {"0 to 50": 10, "50 to 100": 37, "100 to 150": 29, "150 to 200": 10, "200 to 250": 2, "250 to 300": 3, "300 to 350": 3, "350 to 400": 2, "over 400": 4}, "percent_of_heat_by_branch": {"1": 35, "2": 27, "3": 22, "4": 2, "5": 1, "6": 1, "7 to 36": 13}, "modes_that_carry_the_most_heat": [{"branch": 3, "at": "q = (1/9, 1/5, 0)", "equivalent_wavevectors": 4, "frequency_cm-1": 95, "speed_km_per_s": 9.2, "lifetime_ps": 42, "percent_of_heat": 2.3}, {"branch": 1, "at": "q = (0, 1/5, 1/9)", "equivalent_wavevectors": 4, "frequency_cm-1": 50, "speed_km_per_s": 6.4, "lifetime_ps": 82, "percent_of_heat": 2.2}, {"branch": 3, "at": "q = (0, 1/5, 0)", "equivalent_wavevectors": 2, "frequency_cm-1": 69, "speed_km_per_s": 9.4, "lifetime_ps": 62, "percent_of_heat": 2.1}, {"branch": 3, "at": "q = (0, 1/5, 1/9)", "equivalent_wavevectors": 4, "frequency_cm-1": 93, "speed_km_per_s": 9.1, "lifetime_ps": 39, "percent_of_heat": 2.1}, {"branch": 1, "at": "q = (1/9, 1/5, 0)", "equivalent_wavevectors": 4, "frequency_cm-1": 49, "speed_km_per_s": 6.4, "lifetime_ps": 74, "percent_of_heat": 2.0}, {"branch": 1, "at": "q = (1/9, 0, −1/9)", "equivalent_wavevectors": 2, "frequency_cm-1": 51, "speed_km_per_s": 6.1, "lifetime_ps": 130, "percent_of_heat": 1.8}, {"branch": 1, "at": "q = (1/9, 0, 0)", "equivalent_wavevectors": 2, "frequency_cm-1": 37, "speed_km_per_s": 5.5, "lifetime_ps": 140, "percent_of_heat": 1.6}, {"branch": 3, "at": "q = (1/9, 0, 0)", "equivalent_wavevectors": 2, "frequency_cm-1": 77, "speed_km_per_s": 10, "lifetime_ps": 40, "percent_of_heat": 1.6}], "heat_capacity_weighted_anharmonic_linewidth_percent_of_frequency": 0.68, "cubic_forces_at_classical_thermal_displacements_percent_of_harmonic": 18, "four_phonon_percent_of_heat_carrying_phonons_scattering": 4, "tunnelling_percent_of_conductivity": null}, "ground_state": {"method": "r²SCAN", "program": "dft", "energy_above_hull_meV_per_atom": 18, "magnetic_order": "none"}, "notes_on_the_results": {"notes": ["The direction of the lowest principal value lies along b.", "The conductivity would be 4% higher without four-phonon scattering, and unchanged in the relaxation-time approximation.", "Our own correction for the longest sound waves, which phono3py's mesh samples poorly, gives 13% of the conductivity.", "By the fitted force constants, the lowest optical mode at Γ is 175 cm⁻¹, moving the atoms mostly along a, with 74% of its kinetic energy on Ga, 13% on Al and 13% on N; and the lowest mode of the waves that double the cell, at the zone-boundary point q = (1, 0, 0) ≡ (0, 1, 0), is 129 cm⁻¹, with 70% of its kinetic energy on Ga, 16% on N and 13% on Al (13% on Al2).", "A separate calculation of its harmonic spectrum, by frozen waves, found no imaginary mode at its own wavevectors.", "The remaining notes are on the crystal's structure and ground state.", "Another structure of this formula, one from the Materials Project in space group Cm, lies 12 meV per atom below the crystal."]}, "run_times": {"this_property": ["Drawing of randomly displaced supercells: 2 s on 4 vCPUs (Intel Xeon).", "r²SCAN single point, 48 runs: from 6 s (48 atoms, 12 k-points) to 17 s (60 atoms, 2×2×2 k-mesh) on 16 vCPUs, summing to 7.2 min.", "r²SCAN single point, 98 runs: from 7 s (36 atoms, 6 k-points) to 20 s (48 atoms, 9 k-points) on 4 vCPUs (AMD EPYC), summing to 23 min.", "r²SCAN DFPT permittivity and Born charges with their ground state (12 atoms, 80 k-points, further k-points of its own for the field's response): 24 s on 16 vCPUs (Intel Xeon).", "phono3py and FourPhonon, phonon Boltzmann transport with three-phonon scattering and randomly sampled four-phonon processes, after a fit of force constants to given forces (12 atoms, 810 three-phonon q-points): 8.7 min on 16 vCPUs (AMD EPYC).", "Together these used 5.9 vCPU-hours."]}}